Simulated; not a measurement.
{"fragment": "NH3", "formula": "H3N", "covered_by": "Me-amd*, 3 in the cell, or 1.9 a nm²", "abbreviations": {"Me-amd": "N,N'-dimethylacetamidinate, C4H9N2"}, "face": "Ru(0001)", "about": "Part of a network of reactions for the thermal atomic layer deposition of Ru on itself. The slab was cut from the crystal at rev-vdW-DF2's lattice (a = 2.711, c = 4.276 Å), and is 6.4 Å thick, with its lowest 50% of atoms held. In rev-vdW-DF2's tests of this slab with Cl, CO and an adatom, a finer k-mesh than the energies' moved an energy of adsorption by up to 0.01 eV (0.5%), a wider cell (where the site was the same) by 0.01 eV (0.6%), and more held layers by 0.07 eV (3.3%), where the percentages are of those energies' mean size.", "method": "Plane-wave PAW DFT in our DFT code. rev-vdW-DF2 made the structures and vibrations, from starts that learned potentials proposed, and r²SCAN+rVV10, optB88-vdW and RPBE are single points on those structures. optB88-vdW is close kin to rev-vdW-DF2, so their agreement shows little. RPBE has no dispersion, so it binds large fragments too weakly, to the slab and to each other. A star marks what is adsorbed. Energies are electronic, with no zero-point energy unless they say so. PET-MAD ran with D3 dispersion. The slab is Ru100, with its lowest 50 atoms held, in a cell of 1.59 nm² by 25 Å, with a dipole correction. Its k-mesh is 2×2 shifted for structures and 3×3 shifted for energies, which are extrapolated from a Gaussian smearing of 0.2 eV. Each energy had a search for lower electronic states. rev-vdW-DF2's also tested for a magnet, and the other methods have spin only where it found one. In a bond or a structure the slab's atoms are marked (s) and the layer's (l), and z is from the slab's highest atom under the layer alone. Atoms count as bonded within 1.22 times the sum of their covalent radii plus 0.1 Å, and hollows of different stacking aren't told apart. Wavenumbers are with the slab held still, so by the reduced mass the stretch of a bond to one of its atoms is too low, by up to about half where that atom is much the lighter. The layer is held still too, so the stretch of a heavy atom's bond to one of its light atoms can be several times too low. The layer's copies are spectators, and whatever the equation names is added to them. Every structure has that same count, which stay whole on the slab but are arranged anew, and its energy is taken against the layer alone, as its own search arranged it, which needn't be the lowest way. What is added can squeeze the spectators into the rest of a small cell, which can cost more than on a wide face at this coverage. Only a metal atom that is added, bare or in a complex, may bond to spectators, and not if one of its ligands is their like. Any other bond to one counts as another species, and so as another step. Whether such a layer would form, or last at a process's temperature, isn't tested here.", "the_layer_alone_in_rev-vdW-DF2": {"copies_by_their_bonds": {"N to 1 Ru; N to 2 Ru": 2, "N to 1 Ru (×2)": 1}}, "known_errors": ["Against 9 binding energies of H, O and small molecules on Ru, Rh and Ir, derived from measurements, the mean absolute error was 0.33 eV (29% of the mean size) in rev-vdW-DF2, 0.49 (43%) in r²SCAN+rVV10, 0.33 (29%) in optB88-vdW and 0.29 (25%) in RPBE. In rev-vdW-DF2, all of them were too strong. RPBE's error is mostly that of NH₃ and two alkanes, which it binds too weakly or not at all. In rev-vdW-DF2, 7 differences between them of over 0.2 eV (0.61 on average) were 25% off, and 100% had the right sign. So rev-vdW-DF2 missed our pass mark (0.2 eV and 25%, with differences under 50% off and 85% right in sign). Trends between faces are barely tested. No measured case had a halogen, a precursor or a large ligand, or was on Mo or a compound.", "That check is of clean faces. Among spectators only two values were checked, water's binding among O on Ru and CO's barrier to burning among O on Rh (with 0.44 of a layer, against the measured 0.5), and the mean absolute error was 0.18 eV (20% of the mean size) in rev-vdW-DF2, 0.33 (37%) in r²SCAN+rVV10, 0.18 (21%) in optB88-vdW and 0.27 (30%) in RPBE. These are too few for a pass.", "A lower arrangement may exist. A fragment that is no step's reactant has seldom had such a start.", "Of 161 random states and tops on covered faces, a search twice as long from another seed found one lower by over 0.1 eV for 29 (18%), by 1.12 eV at most, and only a higher one for 25. It found one for 1 of the 2 that had none.", "In 14 random cases with no spin in the narrower cells, VASP's r²SCAN+rVV10 gave the saddles' heights over their two ends within 0.008 eV of this program's on average (1.0% of their mean size), and 0.04 eV at worst."], "search": "The learned potential PET-MAD relaxed 69 starts, and then 32 changes to the lowest. Another learned potential relaxed the lowest again. DFT relaxed 4 of the proposed structures.", "reaction": "NH3(g) → NH3*", "its_energy_eV": {"covered": {"rev-vdW-DF2": -0.94, "r²SCAN+rVV10": -1.03, "optB88-vdW": -0.96, "RPBE": -0.27, "range": "0.76 eV, 95% of their mean size (0.09 eV without RPBE)", "signs": "agree"}, "clean": {"rev-vdW-DF2": -1.19, "r²SCAN+rVV10": -1.3, "optB88-vdW": -1.17, "RPBE": -0.64}}, "rise_from_the_clean_face_eV": {"rev-vdW-DF2": 0.25, "r²SCAN+rVV10": 0.27, "optB88-vdW": 0.21, "RPBE": 0.38, "range": "0.17 eV, 61% of their mean size (0.06 eV without RPBE)", "signs": "agree"}, "in_rev-vdW-DF2": {"bonded": "N to 1 Ru", "bonded_on_the_clean_face": "N to 1 Ru", "bonds_to_the_slab_Å": {"N1–Ru(s)": [2.21]}, "own_bonds_Å": {"N1–H2": 1.02, "N1–H3": 1.03, "N1–H4": 1.02}, "bader_charge_e": 0.08, "bader_charges_e": {"N1": -1.02, "H2": 0.37, "H3": 0.37, "H4": 0.37}, "work_function_eV": {"the_layer_alone": 3.1, "with_it": 2.89}, "wavenumbers_cm-1": "72 113 118 339 566 573 1080 1560 1560 3284 3416 3419", "to_the_nearest_spectators_Å": ["H4–H(l) 2.94", "H4–H(l) 3.84", "H2–H(l) 4.48"], "structure_Å": "N1 0.00 0.00 2.18; H2 0.80 0.54 2.52; H3 -0.87 0.43 2.51; H4 0.07 -0.96 2.52; Ru(s) 0.01 -0.01 -0.03; H(l) -1.70 -3.25 3.04; H(l) 2.63 -3.55 3.73; H(l) -0.29 4.85 1.94"}, "notes": ["Some of the clean face's values are from a cell of another width."], "run_times": ["a search for a fragment's layers with the learned potential PET-MAD (220 atoms): 5,787 s on 16 vCPUs (AMD EPYC).", "anneals by molecular dynamics, and relaxations with a learned potential, and not DFT (145 atoms): 132 s on one shared H100.", "relaxations with a learned potential, and not DFT, 2 runs (145 to 149 atoms): 2 s each on one shared H100.", "rev-vdW-DF2 relaxation of a slab in our DFT code, 8 runs (145 to 149 atoms): 208 to 1,718 s each on 16 vCPUs (AMD EPYC, Intel Xeon).", "rev-vdW-DF2 single point on a slab in our DFT code, with a search for lower electronic states, 3 runs (145 to 149 atoms): 79 to 949 s each on 16 vCPUs (AMD EPYC, Intel Xeon).", "a search for a fragment's poses with the learned potential PET-MAD (104 atoms): 155 s on 16 vCPUs (Intel Xeon).", "a search for a fragment's poses among spectators with the learned potential PET-MAD (149 atoms): 534 s on 16 vCPUs (AMD EPYC).", "r²SCAN+rVV10 single point on a slab in our DFT code, with a search for lower electronic states, 2 runs (145 to 149 atoms): 352 to 1,251 s each on 16 vCPUs (AMD EPYC, Intel Xeon).", "optB88-vdW single point on a slab in our DFT code, with a search for lower electronic states, 2 runs (145 to 149 atoms): 109 to 139 s each on 16 vCPUs (AMD EPYC).", "RPBE single point on a slab in our DFT code, with a search for lower electronic states, 2 runs (145 to 149 atoms): 77 to 87 s each on 16 vCPUs (AMD EPYC).", "rev-vdW-DF2 force constants of an adsorbate by finite differences in our DFT code (149 atoms): 861 s on 16 vCPUs (AMD EPYC)."]}